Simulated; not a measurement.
{"formula": "TaIr2Ge2", "space_group": "Pnnm", "property": "optical response and colour of a metal", "method": {"name": "r²SCAN", "program": "dft", "known_error": "In our tests on 21 metals, its reflectance near 633 nm missed the measured one by 4 percentage points in the median, but by 19 to 28 in copper, TiN and AuAl₂, and in an earlier test by 38 in VN."}, "notes": ["The spectrum is that of independent particles, without local fields or spin–orbit coupling. The free electrons' damping isn't calculated, but taken as 0.1 eV. The transitions between bands are smeared by 0.1 eV, and their lifetimes, which would smooth peaks and dips, are left out.", "A reflectance is a flat surface's at normal incidence, and the colour is that of its mirror reflection in daylight. They and ε are means over polarisations. The film is free-standing and has that mean ε, and the sunlight is AM1.5G. The sphere is far smaller than the wavelength, and a value for a range is a mean over photon energy. The dip is the lowest clear local minimum from 390 to 750 nm, and its place is only rough.", "The lowest plasmon is taken as the first energy at which ε₁ rises through zero with an ε₂ under 2, or under 5 if that zero is sharp. The strongest peak of energy loss can lie far higher. Over 8 eV ε₁ often grazes zero, so the plasmon can be many eV wide, and another zero could have counted. Its energy hasn't been tested against measurement."], "structure": {"cell": {"a": 8.516, "b": 12.573, "c": 2.928}, "sites": [["Ta", "4g", 0.1088, 0.1303, 0], ["Ir", "4g", 0.3558, 0.4434, 0], ["Ir", "4g", 0.4184, 0.2212, 0], ["Ge", "4g", 0.1154, 0.56, 0], ["Ge", "4g", 0.2911, 0.816, 0]], "relaxed_in": "r²SCAN", "starting_structure": "a calculated one from the Open Quantum Materials Database"}, "values": {"unscreened_plasma_energy_of_free_electrons_eV": 1.88, "least_unscreened_plasma_energy_over_polarisations_eV": 0.7, "polarisation_of_plasmon_and_onset": "along c", "lowest_plasmon_eV": 23.47, "interband_onset_eV": null, "reflectance_percent": {"450 nm": 50, "550 nm": 50, "633 nm": 48, "650 nm": 48}, "permittivity_at_633_nm": {"ε1": 19, "ε2": 17}, "dip_in_reflectance": {"wavelength_nm": 660, "reflectance_percent": 48}, "interband_ε2": {"0.5 eV": 8.3, "0.75 eV": 12, "1 eV": 12, "1.25 eV": 17, "1.5 eV": 21, "2 eV": 18, "3 eV": 21, "5 eV": 16}, "colour_CIELAB": {"L*": 76, "a*": -1, "b*": 0, "C*": 1}, "sunlight_absorbed_by_an_opaque_piece_percent": 51, "daylight_through_a_10_nm_film_percent": 19, "width_of_hyperbolic_range_eV": 0.14, "absorption_of_a_small_sphere_in_water_um2_per_um3": {"400 to 700 nm": 7.1, "700 to 1350 nm": 2.5}, "mean_interband_ε2_from_800_to_2500_nm": 14}, "ground_state": {"method": "r²SCAN", "program": "dft", "energy_above_hull_meV_per_atom": 73, "magnetic_order": "none"}, "notes_on_the_results": {"notes": ["The free electrons' plasma energy is 1.88 eV (0.7 along a, 1.0 along b and 3.0 along c). The plasmon is given for light polarised along c, where the crystal conducts best. That polarisation's ε₁ first rises through zero at 0.52 eV, but with an ε₂ of 14 that is too damped to count as a plasmon. The lowest zero that is sharp, or has little loss, is the plasmon at 23.47 eV.", "Up to 8 eV, the mean ε₂ of the transitions between bands has local peaks of 22 at 1.6 eV and 21 at 3.7 eV. For light polarised along c, the ε₂ of the transitions between bands is already over 1 at 0.3 eV, the lowest energy that is looked at, so no onset is given. A clear window, in which it stays under 1 just above the plasmon, is looked for only where the plasmon lies under 5 eV.", "At 633 nm, depending on the polarisation, it reflects 49% along a, 46% along b and 48% along c, a contrast of 3 points.", "The absorption of a small sphere of it in water has no strong, clear peak between 0.5 and 5 eV, but rises to 33 μm² per μm³ by 5 eV. The sphere's plasmon needs ε₁ near −3.5 and a small ε₂.", "From 0.3 eV, the lowest energy that is looked at, to 0.44 eV the crystal is hyperbolic: ε₁ is negative for one polarisation and positive for another, and in both larger in size than ε₂. The loss matters least at 0.36 eV, where ε is 27 + 14i along a, 24 + 11i along b and −42 + 31i along c. Its upper end is set by the negative ε₁, and just beyond it ε is −15 + 17i along c."]}, "run_times": {"this_property": ["r²SCAN single point with independent-particle optics (20 atoms, 216 k-points, 155 empty bands): 2.0 h on 16 vCPUs (AMD EPYC)."]}}